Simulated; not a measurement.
{"formula": "Sc5Sb4Te", "space_group": "Immm", "property": "relaxed structure and formation energy", "method": {"name": "r²SCAN+rVV10", "program": "dft", "known_error": "On compounds with a large volume per atom in our tests, it missed measured formation enthalpies by 0.06 eV per atom and volumes by 1.7% on average. Its competing phases and elements may have used one too. Put on one zero, their energies agreed within 0.13 meV per atom in nine of ten, but about one magnetic run in fifty ended in another state."}, "notes": ["A learned potential took the relaxation's first steps, and DFT finished it. No distortion of lower symmetry was looked for, except any that an order of spins or orbitals brings, so the crystal may be unstable against one.", "The values with spin–orbit coupling rest on a further run, with no atom moved. All the others leave it out.", "The hull is built from a list of measured and predicted phases of these elements, in the same method. Most of those were relaxed by a learned potential and then loosely by DFT, which in a few left the potential's cell as it was.", "In our tests the cohesive energies of 22 transition metals missed by 0.4 eV per atom on average, and a compound carries its elements' errors in proportion.", "The states at the Fermi level are averaged over about 0.1 eV.", "A label such as Sc1 counts that element's sites, in the structure's order.", "The formation energy is relative to hcp Sc (ferromagnetic in r²SCAN+rVV10, unlike the real metal; the moments lower it by about 40 meV per atom), rhombohedral Sb and trigonal Te."], "values": {"formation_energy_eV_per_atom": -1.194, "energy_above_hull_meV_per_atom": 5, "cohesive_energy_eV_per_atom": 4.67, "band_gap_eV": 0.0, "states_at_fermi_level_per_eV_per_atom": 0.25, "unenhanced_sommerfeld_coefficient_mJ_per_K2_per_mol_of_atoms": 0.6, "density_g_per_cm3": 5.55, "volume_Å3_per_atom": 25.14, "magnetic_order": "none", "formation_energy_with_spin_orbit_eV_per_atom": -1.193, "band_gap_with_spin_orbit_eV": 0.0, "states_at_fermi_level_with_spin_orbit_per_eV_per_atom": 0.26, "dimensions_of_bonding": 3, "is_polar": false, "nearest_neighbours_Å": {"Sc–Sb": 2.88, "Sc–Te": 2.93}, "neighbours": {"Sc1": "4 Sb at 2.92 Å and 2 Te at 2.93 Å", "Sc2": "6 Sb at 2.93 Å [octahedron]", "Sc3": "4 Sb (2 at 2.88 and 2 at 2.93 Å) and 2 Te at 3.00 Å", "Sb1": "6 Sc (2 at 2.92 and 4 at 2.93 Å) [octahedron]", "Sb2": "6 Sc (2 at 2.88 and 4 at 2.93 Å) [octahedron]", "Te": "6 Sc (2 at 2.93 and 4 at 3.00 Å) [TeSc₆ octahedron]"}, "lowest_mixture_of_other_formulas": [{"formula": "Sc6Sb5Te", "space_group": "C2/m", "share_of_atoms": 0.8, "formation_energy_eV_per_atom": -1.189, "structure_is_from": "Alexandria"}, {"formula": "Sc3Sb2Te", "space_group": "P6_3/mmc", "share_of_atoms": 0.2, "formation_energy_eV_per_atom": -1.24, "structure_is_by_analogy": true}], "energy_above_that_mixture_meV_per_atom": 5}, "structure": {"cell": {"a": 4.145, "b": 5.854, "c": 20.718}, "sites": [["Sc", "2a", 0, 0, 0], ["Sc", "4i", 0, 0, 0.1993], ["Sc", "4i", 0, 0, 0.3956], ["Sb", "4j", 0.5, 0, 0.0993], ["Sb", "4j", 0.5, 0, 0.2991], ["Te", "2d", 0.5, 0, 0.5]], "relaxed_in": "r²SCAN+rVV10", "before_relaxation": {"source": "a calculated one from the Alexandria database", "space_group": "Immm", "cell": {"a": 4.164, "b": 5.886, "c": 20.835}, "sites": [["Sc", "2a", 0, 0, 0], ["Sc", "4i", 0, 0, 0.1992], ["Sc", "4i", 0, 0, 0.3958], ["Sb", "4j", 0.5, 0, 0.0993], ["Sb", "4j", 0.5, 0, 0.299], ["Te", "2d", 0.5, 0, 0.5]]}}, "notes_on_the_results": {"notes": ["Another structure of this formula, one built by analogy with a form of Sc₅Bi₄Te, in space group I4/m, lies 3 meV per atom below the crystal, which counts as a tie, and has nearly the same volume.", "The relaxed crystal is itself among the listed phases, one from Alexandria.", "No lower state came from starting with parallel spins."]}, "run_times": {"relaxation_and_ground_state": ["The learned potential PET-MAD, first guess at the structure, which DFT may not use (10 atoms): 10 s on 4 vCPUs (Intel Xeon).", "r²SCAN+rVV10 single point, 4 runs (10 atoms): from 11 s (40 k-points, spin-polarised) to 18 s (120 k-points, spin-polarised, light settings) on 4 vCPUs, summing to 62 s.", "r²SCAN+rVV10 single point (10 atoms, 392 k-points): 10 s on 16 vCPUs (AMD EPYC).", "r²SCAN+rVV10 relaxation (10 atoms, 200 k-points, 5 steps): 8 s on 16 vCPUs (AMD EPYC).", "r²SCAN+rVV10 single point with band energies (10 atoms, 240 k-points, bands at 185 k-points): 15 s on 16 vCPUs (AMD EPYC).", "r²SCAN+rVV10 single point with density of states (10 atoms, 100 k-points, 800-point k-mesh for the density of states): 10 s on 16 vCPUs (AMD EPYC).", "r²SCAN+rVV10+SOC single point with density of states (10 atoms, 100 k-points, 800-point k-mesh for the density of states): 22 s on 16 vCPUs (AMD EPYC).", "Together these used 22 vCPU-minutes."]}}